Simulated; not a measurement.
{"subject": "A step of wet etching: the Si–Si bond of SiH(NH₂)₂–SiH₃, attacked in water by HF, with 3 further water molecules", "context": "The cluster is a free molecule that stands for one site of silicon-rich nitride, with no lattice to hold it. The etchant is met in dilute HF. Clusters and etchants are crossed systematically, so this needn't be a workable etch, and one step's rate isn't a film's etch rate.", "cluster_smiles": "N[SiH:1](N)[SiH3:2]", "etchant_smiles": "[FH:3]", "numbered_atoms": "1 is the centre, 2 leaves it, and 3 or an atom like it attacks. Protons on N, O, S and halogens are free to move, so the names are of the starting forms.", "total_charge": 0, "method": {"search": "A learned potential (OrbMol-v2), with a correction for the solvent that we fitted to DFT, searched at random for the complexes, intermediates and saddles, with protons passing directly or by way of the other molecules. It kept only paths on which the named etchant breaks the named bond, though a water may bind the centre too, and which leave the cluster's other bonds whole. So an attack by another of the molecules, on another bond or on a capping group may be faster. Most of that search ran on a quicker network that we taught to copy the potential, which then refined the lowest. All structures are closed shells, so no path by way of radicals, or of the solid's own electrons and holes, was searched.", "structures_and_vibrations": "B3LYP-D4 in PySCF, in a C-PCM continuum of water with SMD's radii (but at least 2 Å for metals), then converged the lowest candidates, followed each saddle downhill to both its ends by relaxations in short steps, and gave the vibrations, by differences of its forces. Its basis is def2-SVP on H to F, and def2-TZVP on heavier atoms without the main groups' f functions, with diffuse functions on N, chalcogens and halogens. Every structure, vibration and energy here is from DFT or beyond. ", "energies": "Final energies are single points by PySCF, in the def2-TZVPD basis with density fitting, in SMD's continuum of water at 25 °C, with SMD18's radii for Br and I and at least 2 Å for each metal. Elements past Kr have def2's scalar-relativistic core potentials, and there is no other relativity, no spin–orbit coupling and no counterpoise correction. The second continuum is C-PCM, with 1.2 times the van der Waals radii (1.32 Å for H, and at least 2.4 Å for metals) and no surface tensions. The values in a vacuum are on the same structures. There most ions with two or more negative charges don't bind their last electrons, which only the basis holds in. CCSD(T) is a composite estimate of its basis limit in a vacuum, with ωB97M-V's solvation energy added: Hartree–Fock in quadruple zeta, MP2's correlation extrapolated from triple and quadruple zeta (both by PySCF), and Psi4's DLPNO-CCSD(T) less its local MP2 in triple zeta, with its normal cut-offs, but for a tight one on pairs and looser ones on triples. The bases are jun-cc-pV(n+d)Z for H, B to F and Al to Cl, cc-pwCVnZ for the d block, and aug-cc-pwCVnZ less its highest diffuse shell for the heavier p block, with core potentials from Cu on. The d block's outer cores and the heavier p block's d shells are correlated, and other cores are frozen. On 14 small reactions of ours, the local approximation was 0.014 eV (0.6% of their mean size) from canonical CCSD(T) on average, and at most 0.04 eV (3%), and bound every complex a little too weakly.", "charges_and_bond_orders": "Charges, Wiberg's bond orders (both in intrinsic atomic orbitals) and frontier levels are ωB97M-V's in SMD. Atoms are numbered by their lines in that point's own structure, and angles are in degrees.", "free_energies": "A free energy adds to each method's energy the zero-point and thermal terms of a rigid rotor and harmonic oscillator, with Grimme's free-rotor entropy for soft modes, at 1 mol/L. Each state is the lowest arrangement that was found for it, with no symmetry number or entropy of conformers, so values are for one bond. Changes of conformer and of hydrogen bonds, the moves of protons away from an intermediate's centre or within the reactants' and products' complexes, and a metal's uptake of water are all taken to be fast.", "barriers_and_rates": "The barrier is the largest rise in free energy along the path, from the separate reactants, their complex, or any intermediate that is reached before that rise's top. B3LYP-D4, with estimated thermal terms, judges which minima off the path are so reached. But where such a minimum seemed deep enough to raise the barrier, and its way in lay within about 30 kJ/mol of that top, ωB97M-V at 25 °C settles it for all methods. Every method's barrier is along the path that is lowest by ωB97M-V, which needn't be its own lowest. Rates are Eyring's, with no tunnelling or recrossing. The continuum is that of pure water at 25 °C at every temperature, which is a rough stand-in for a hot or concentrated bath, and its own entropy is counted in the energy. Bringing molecules together costs a gas's entropy here, so a barrier from the separate reactants probably grows too fast with temperature, by roughly 15 kJ/mol in 100 K, and these rates give no reliable activation energy."}, "known_errors": "These calculations missed their check against measurements, in every method. On 31 measured rates of molecules in water, ωB97M-V's barriers are 13 kJ/mol (17%) off on average, which is over a hundredfold in rate. It orders 49 of 53 clearly different pairs of molecules' rates rightly, but its differences are about as far off as the measured ones are large. Against 19 etch rates of Si, Ge and their compounds, each taken as one site's barrier, it's 27 kJ/mol (30%) off, and orders only 16 of 21 clear pairs rightly, so it doesn't predict selectivities. Its 22 activation energies are 30 kJ/mol (51%) too low on average. No molecule tested an oxidation, fluoride's attack on Si, or any bond of Si or Ge but Si–O, and nothing tested HfO₂, ZrO₂, a low-k film or any III–V compound but AlN. For Si–Si and Si–H bonds, ωB97M-V's barriers are 4 kJ/mol (5%) off on average against five etch rates of silicon, in baths with no oxidant. In our own tests, three new searches in place of the one, with an earlier and less thorough way of following them up, moved 102 barriers by 4 kJ/mol (6%) on average, 13 of them by over 10, and by at most 26. Converging and vibrating the structures again in a triple-zeta basis on every atom moved 21 smaller cases' barriers by 1.2 kJ/mol (1.4%) on average, and by at most 4. The forces leave out the grid's response. Adding it, on a finer grid, moved 34 structures' free energies by 0.3 kJ/mol on average (0.4% of a typical barrier), and by at most 3.", "separate_reactants": {"about": "The zero of every level is the cluster alone at 1 mol/L, and the etchant together with its waters at 1 mol/L, each in the continuum.", "cluster": {"centre": "Si2", "centre's_charge": 1.08, "centre's_neighbours": [{"atoms": "Si2–Si4", "group": "SiH₃, which leaves", "length_ang": 2.348, "bond_order": 0.96, "charge": 0.33}, {"atoms": "Si2–N1", "group": "NH₂", "length_ang": 1.729, "bond_order": 0.84, "charge": -1.05, "hydrogen_bonds_accepted": 0, "angle_from_the_leaving_atom": 107}, {"atoms": "Si2–N3", "group": "NH₂", "length_ang": 1.73, "bond_order": 0.84, "charge": -1.05, "hydrogen_bonds_accepted": 0, "angle_from_the_leaving_atom": 107}, {"atoms": "Si2–H7", "group": "H", "length_ang": 1.485, "bond_order": 0.91, "charge": -0.18, "angle_from_the_leaving_atom": 113}], "highest_filled_eV": -9.4, "lowest_empty_eV": 1.116}, "etchant_with_its_waters": {"molecules": "HF + 3 H₂O", "highest_filled_eV": -11.694}}, "mechanism": "associative: the centre takes a new group, and the bond breaks afterwards", "lowest_path_found": [{"point": "the reactants' complex", "molecules": "Si₂H₉N₂⁺ + F⁻ + 3 H₂O", "free_energy_at_25_C_kJ_per_mol": {"ωB97M-V": 6.5, "PBE0-D3(BJ)": 2.1, "r²SCAN-D4": 2.3, "LC-ωPBE-D3(BJ)": 1.7, "CCSD(T)": 10.9, "ωB97M-V in C-PCM": 14.2}, "energy_without_thermal_terms_by_ωB97M-V_kJ_per_mol": -53.4, "centre": "Si2", "centre's_charge": 1.07, "centre's_neighbours": [{"atoms": "Si2–Si4", "group": "SiH₃, which leaves", "length_ang": 2.345, "bond_order": 0.97, "charge": 0.37}, {"atoms": "Si2–N1", "group": "NH₃", "length_ang": 1.845, "bond_order": 0.59, "charge": -0.82, "hydrogen_bonds_accepted": 0, "angle_from_the_leaving_atom": 106}, {"atoms": "Si2–N3", "group": "NH₂", "length_ang": 1.697, "bond_order": 0.95, "charge": -1.03, "hydrogen_bonds_accepted": 0, "angle_from_the_leaving_atom": 111}, {"atoms": "Si2–H11", "group": "H", "length_ang": 1.478, "bond_order": 0.93, "charge": -0.14, "angle_from_the_leaving_atom": 114}]}, {"point": "saddle 1", "what": "Between the two ends of its descents, Si2–F5 forms.", "unstable_mode_per_cm": "73i", "that_mode_mostly_changes": ["Si2–F5"], "free_energy_at_25_C_kJ_per_mol": {"ωB97M-V": 8.0, "PBE0-D3(BJ)": 12.2, "r²SCAN-D4": 6.6, "LC-ωPBE-D3(BJ)": 7.0, "CCSD(T)": 15.3, "ωB97M-V in C-PCM": 18.9}, "energy_without_thermal_terms_by_ωB97M-V_kJ_per_mol": -52.8, "centre": "Si2", "centre's_charge": 1.08, "centre's_neighbours": [{"atoms": "Si2–Si4", "group": "SiH₃, which leaves", "length_ang": 2.333, "bond_order": 0.96, "charge": 0.38}, {"atoms": "Si2–N1", "group": "NH₂", "length_ang": 1.697, "bond_order": 0.93, "charge": -1.02, "hydrogen_bonds_accepted": 0, "angle_from_the_leaving_atom": 119}, {"atoms": "Si2–N3", "group": "NH₃", "length_ang": 1.866, "bond_order": 0.57, "charge": -0.78, "hydrogen_bonds_accepted": 0, "angle_from_the_leaving_atom": 112}, {"atoms": "Si2–F5", "group": "F", "length_ang": 2.448, "bond_order": 0.1, "charge": -0.69, "hydrogen_bonds_accepted": 2, "angle_from_the_leaving_atom": 72}, {"atoms": "Si2–H11", "group": "H", "length_ang": 1.492, "bond_order": 0.88, "charge": -0.19, "angle_from_the_leaving_atom": 110}]}, {"point": "intermediate 1", "what": "an adduct", "molecules": "Si₂H₉N₂F + 3 H₂O", "free_energy_at_25_C_kJ_per_mol": {"ωB97M-V": -43.7, "PBE0-D3(BJ)": -41.4, "r²SCAN-D4": -45.3, "LC-ωPBE-D3(BJ)": -44.2, "CCSD(T)": -42.4, "ωB97M-V in C-PCM": -36.6}, "energy_without_thermal_terms_by_ωB97M-V_kJ_per_mol": -110.2, "centre": "Si2", "centre's_charge": 1.17, "centre's_neighbours": [{"atoms": "Si2–Si4", "group": "SiH₃, which leaves", "length_ang": 2.357, "bond_order": 0.93, "charge": 0.3}, {"atoms": "Si2–N1", "group": "NH₃", "length_ang": 2.062, "bond_order": 0.4, "charge": -0.77, "hydrogen_bonds_accepted": 0, "angle_from_the_leaving_atom": 91}, {"atoms": "Si2–N3", "group": "NH₂", "length_ang": 1.752, "bond_order": 0.78, "charge": -1.0, "hydrogen_bonds_accepted": 1, "angle_from_the_leaving_atom": 119}, {"atoms": "Si2–F5", "group": "F", "length_ang": 1.752, "bond_order": 0.44, "charge": -0.63, "hydrogen_bonds_accepted": 1, "angle_from_the_leaving_atom": 90}, {"atoms": "Si2–H11", "group": "H", "length_ang": 1.485, "bond_order": 0.86, "charge": -0.2, "angle_from_the_leaving_atom": 119}]}, {"point": "saddle 2", "what": "Between the two ends of its descents, H9 moves from O8 to N1 and H19 moves from O6 to O8.", "unstable_mode_per_cm": "911i", "that_mode_mostly_changes": ["O8–H19", "O6–H19"], "free_energy_at_25_C_kJ_per_mol": {"ωB97M-V": 8.7, "PBE0-D3(BJ)": 2.5, "r²SCAN-D4": -6.6, "LC-ωPBE-D3(BJ)": 3.8, "CCSD(T)": 16.5, "ωB97M-V in C-PCM": 14.0}, "energy_without_thermal_terms_by_ωB97M-V_kJ_per_mol": -52.9, "note": "By ωB97M-V, with the thermal terms, it lies under a neighbouring minimum, and so is no barrier from that side.", "centre": "Si2", "centre's_charge": 1.17, "centre's_neighbours": [{"atoms": "Si2–Si4", "group": "SiH₃, which leaves", "length_ang": 2.352, "bond_order": 0.95, "charge": 0.34}, {"atoms": "Si2–N1", "group": "NH₃", "length_ang": 1.846, "bond_order": 0.62, "charge": -0.8, "hydrogen_bonds_accepted": 0, "angle_from_the_leaving_atom": 117}, {"atoms": "Si2–N3", "group": "NH₃", "length_ang": 2.024, "bond_order": 0.44, "charge": -0.79, "hydrogen_bonds_accepted": 0, "angle_from_the_leaving_atom": 92}, {"atoms": "Si2–F5", "group": "F", "length_ang": 1.724, "bond_order": 0.47, "charge": -0.66, "hydrogen_bonds_accepted": 0, "angle_from_the_leaving_atom": 91}, {"atoms": "Si2–H11", "group": "H", "length_ang": 1.478, "bond_order": 0.9, "charge": -0.17, "angle_from_the_leaving_atom": 126}], "other_changing_bonds": [{"atoms": "N1–H9", "length_ang": 1.085, "bond_order": 0.69}, {"atoms": "O6–H19", "length_ang": 1.207, "bond_order": 0.44}, {"atoms": "O8–H9", "length_ang": 1.605, "bond_order": 0.17}, {"atoms": "O8–H19", "length_ang": 1.221, "bond_order": 0.43}]}, {"point": "intermediate 2", "what": "an adduct", "molecules": "Si₂H₁₀N₂F⁺ + OH⁻ + 2 H₂O", "free_energy_at_25_C_kJ_per_mol": {"ωB97M-V": 9.2, "PBE0-D3(BJ)": 4.9, "r²SCAN-D4": -1.5, "LC-ωPBE-D3(BJ)": 5.4, "CCSD(T)": 15.8, "ωB97M-V in C-PCM": 14.9}, "energy_without_thermal_terms_by_ωB97M-V_kJ_per_mol": -61.8, "centre": "Si2", "centre's_charge": 1.16, "centre's_neighbours": [{"atoms": "Si2–Si4", "group": "SiH₃, which leaves", "length_ang": 2.353, "bond_order": 0.95, "charge": 0.34}, {"atoms": "Si2–N1", "group": "NH₃", "length_ang": 1.861, "bond_order": 0.61, "charge": -0.78, "hydrogen_bonds_accepted": 0, "angle_from_the_leaving_atom": 117}, {"atoms": "Si2–N3", "group": "NH₃", "length_ang": 1.997, "bond_order": 0.46, "charge": -0.8, "hydrogen_bonds_accepted": 0, "angle_from_the_leaving_atom": 93}, {"atoms": "Si2–F5", "group": "F", "length_ang": 1.729, "bond_order": 0.46, "charge": -0.66, "hydrogen_bonds_accepted": 0, "angle_from_the_leaving_atom": 90}, {"atoms": "Si2–H11", "group": "H", "length_ang": 1.478, "bond_order": 0.9, "charge": -0.17, "angle_from_the_leaving_atom": 127}]}, {"point": "saddle 3", "what": "Between the two ends of its descents, Si2–O8 forms.", "unstable_mode_per_cm": "85i", "that_mode_mostly_changes": ["Si2–O8"], "free_energy_at_25_C_kJ_per_mol": {"ωB97M-V": 17.0, "PBE0-D3(BJ)": 16.6, "r²SCAN-D4": 6.0, "LC-ωPBE-D3(BJ)": 17.0, "CCSD(T)": 24.4, "ωB97M-V in C-PCM": 19.4}, "energy_without_thermal_terms_by_ωB97M-V_kJ_per_mol": -56.7, "centre": "Si2", "centre's_charge": 1.19, "centre's_neighbours": [{"atoms": "Si2–Si4", "group": "SiH₃, which leaves", "length_ang": 2.335, "bond_order": 0.94, "charge": 0.34}, {"atoms": "Si2–N1", "group": "NH₃", "length_ang": 2.004, "bond_order": 0.44, "charge": -0.77, "hydrogen_bonds_accepted": 0, "angle_from_the_leaving_atom": 93}, {"atoms": "Si2–N3", "group": "NH₃", "length_ang": 2.003, "bond_order": 0.44, "charge": -0.77, "hydrogen_bonds_accepted": 0, "angle_from_the_leaving_atom": 93}, {"atoms": "Si2–F5", "group": "F", "length_ang": 1.662, "bond_order": 0.56, "charge": -0.62, "hydrogen_bonds_accepted": 0, "angle_from_the_leaving_atom": 111}, {"atoms": "Si2–O8", "group": "OH", "length_ang": 2.738, "bond_order": 0.1, "charge": -0.95, "hydrogen_bonds_accepted": 2, "angle_from_the_leaving_atom": 70}, {"atoms": "Si2–H11", "group": "H", "length_ang": 1.472, "bond_order": 0.86, "charge": -0.19, "angle_from_the_leaving_atom": 139}]}, {"point": "intermediate 3", "what": "an adduct", "molecules": "Si₂H₁₁N₂OF + 2 H₂O", "free_energy_at_25_C_kJ_per_mol": {"ωB97M-V": -65.4, "PBE0-D3(BJ)": -59.1, "r²SCAN-D4": -67.4, "LC-ωPBE-D3(BJ)": -65.6, "CCSD(T)": -60.6, "ωB97M-V in C-PCM": -60.1}, "energy_without_thermal_terms_by_ωB97M-V_kJ_per_mol": -140.2, "centre": "Si2", "centre's_charge": 1.24, "centre's_neighbours": [{"atoms": "Si2–Si4", "group": "SiH₃, which leaves", "length_ang": 2.416, "bond_order": 0.83, "charge": 0.2}, {"atoms": "Si2–N1", "group": "NH₃", "length_ang": 1.999, "bond_order": 0.44, "charge": -0.75, "hydrogen_bonds_accepted": 0, "angle_from_the_leaving_atom": 92}, {"atoms": "Si2–N3", "group": "NH₃", "length_ang": 1.999, "bond_order": 0.44, "charge": -0.75, "hydrogen_bonds_accepted": 0, "angle_from_the_leaving_atom": 92}, {"atoms": "Si2–F5", "group": "F", "length_ang": 1.738, "bond_order": 0.44, "charge": -0.67, "hydrogen_bonds_accepted": 0, "angle_from_the_leaving_atom": 179}, {"atoms": "Si2–O8", "group": "OH", "length_ang": 1.782, "bond_order": 0.52, "charge": -0.86, "hydrogen_bonds_accepted": 2, "angle_from_the_leaving_atom": 92}, {"atoms": "Si2–H11", "group": "H", "length_ang": 1.521, "bond_order": 0.78, "charge": -0.28, "angle_from_the_leaving_atom": 90}]}, {"point": "saddle 4", "what": "Between the two ends of its descents, Si2–Si4 breaks.", "unstable_mode_per_cm": "147i", "that_mode_mostly_changes": ["Si2–Si4"], "free_energy_at_25_C_kJ_per_mol": {"ωB97M-V": -21.1, "PBE0-D3(BJ)": -13.1, "r²SCAN-D4": -20.5, "LC-ωPBE-D3(BJ)": -4.3, "CCSD(T)": -13.6, "ωB97M-V in C-PCM": -20.0}, "energy_without_thermal_terms_by_ωB97M-V_kJ_per_mol": -88.5, "centre": "Si2", "centre's_charge": 1.58, "centre's_neighbours": [{"atoms": "Si2–Si4", "group": "SiH₃, which leaves", "length_ang": 3.241, "bond_order": 0.2, "charge": -0.28}, {"atoms": "Si2–N1", "group": "NH₃", "length_ang": 1.944, "bond_order": 0.47, "charge": -0.77, "hydrogen_bonds_accepted": 0, "angle_from_the_leaving_atom": 90}, {"atoms": "Si2–N3", "group": "NH₃", "length_ang": 1.971, "bond_order": 0.44, "charge": -0.76, "hydrogen_bonds_accepted": 0, "angle_from_the_leaving_atom": 90}, {"atoms": "Si2–F5", "group": "F", "length_ang": 1.642, "bond_order": 0.58, "charge": -0.61, "hydrogen_bonds_accepted": 0, "angle_from_the_leaving_atom": 177}, {"atoms": "Si2–O8", "group": "OH", "length_ang": 1.679, "bond_order": 0.66, "charge": -0.9, "hydrogen_bonds_accepted": 1, "angle_from_the_leaving_atom": 78}, {"atoms": "Si2–H11", "group": "H", "length_ang": 1.475, "bond_order": 0.82, "charge": -0.21, "angle_from_the_leaving_atom": 66}]}, {"point": "intermediate 4", "what": "an intermediate with the bond broken and a new group on the centre", "molecules": "SiH₈N₂OF⁺ + SiH₃⁻ + 2 H₂O", "free_energy_at_25_C_kJ_per_mol": {"ωB97M-V": -49.6, "PBE0-D3(BJ)": -41.7, "r²SCAN-D4": -53.8, "LC-ωPBE-D3(BJ)": -31.6, "CCSD(T)": -43.5, "ωB97M-V in C-PCM": -46.4}, "energy_without_thermal_terms_by_ωB97M-V_kJ_per_mol": -116.3, "centre": "Si2", "centre's_charge": 1.66, "centre's_neighbours": [{"atoms": "Si2–Si4", "group": "SiH₃, which leaves", "length_ang": 4.913, "bond_order": 0, "charge": -0.29}, {"atoms": "Si2–N1", "group": "NH₃", "length_ang": 1.939, "bond_order": 0.48, "charge": -0.76, "hydrogen_bonds_accepted": 0, "angle_from_the_leaving_atom": 43}, {"atoms": "Si2–N3", "group": "NH₃", "length_ang": 1.958, "bond_order": 0.45, "charge": -0.77, "hydrogen_bonds_accepted": 0, "angle_from_the_leaving_atom": 141}, {"atoms": "Si2–F5", "group": "F", "length_ang": 1.641, "bond_order": 0.58, "charge": -0.61, "hydrogen_bonds_accepted": 0, "angle_from_the_leaving_atom": 131}, {"atoms": "Si2–O8", "group": "OH", "length_ang": 1.637, "bond_order": 0.79, "charge": -0.93, "hydrogen_bonds_accepted": 0, "angle_from_the_leaving_atom": 72}, {"atoms": "Si2–H11", "group": "H", "length_ang": 1.475, "bond_order": 0.82, "charge": -0.23, "angle_from_the_leaving_atom": 75}]}, {"point": "saddle 5", "what": "Between the two ends of its descents, H19 moves from O6 to Si4.", "unstable_mode_per_cm": "1022i", "that_mode_mostly_changes": ["O6–H19", "Si4–H19"], "free_energy_at_25_C_kJ_per_mol": {"ωB97M-V": -43.7, "PBE0-D3(BJ)": -39.9, "r²SCAN-D4": -57.6, "LC-ωPBE-D3(BJ)": -31.0, "CCSD(T)": -38.1, "ωB97M-V in C-PCM": -41.1}, "energy_without_thermal_terms_by_ωB97M-V_kJ_per_mol": -98.9, "centre": "Si2", "centre's_charge": 1.64, "centre's_neighbours": [{"atoms": "Si2–Si4", "group": "SiH₃, which leaves", "length_ang": 4.286, "bond_order": 0, "charge": -0.07}, {"atoms": "Si2–N1", "group": "NH₃", "length_ang": 1.982, "bond_order": 0.44, "charge": -0.76, "hydrogen_bonds_accepted": 0, "angle_from_the_leaving_atom": 60}, {"atoms": "Si2–N3", "group": "NH₃", "length_ang": 1.951, "bond_order": 0.46, "charge": -0.77, "hydrogen_bonds_accepted": 0, "angle_from_the_leaving_atom": 127}, {"atoms": "Si2–F5", "group": "F", "length_ang": 1.646, "bond_order": 0.57, "charge": -0.61, "hydrogen_bonds_accepted": 0, "angle_from_the_leaving_atom": 112}, {"atoms": "Si2–O6", "group": "OH", "length_ang": 1.619, "bond_order": 0.84, "charge": -0.96, "hydrogen_bonds_accepted": 1, "angle_from_the_leaving_atom": 34}, {"atoms": "Si2–H11", "group": "H", "length_ang": 1.478, "bond_order": 0.82, "charge": -0.24, "angle_from_the_leaving_atom": 119}], "other_changing_bonds": [{"atoms": "Si4–H19", "length_ang": 1.899, "bond_order": 0.49}, {"atoms": "O6–H19", "length_ang": 1.184, "bond_order": 0.44}]}, {"point": "the products' complex", "molecules": "SiH₉N₂O₂F + SiH₄ + H₂O", "free_energy_at_25_C_kJ_per_mol": {"ωB97M-V": -181.7, "PBE0-D3(BJ)": -152.3, "r²SCAN-D4": -175.1, "LC-ωPBE-D3(BJ)": -170.7, "CCSD(T)": -175.7, "ωB97M-V in C-PCM": -170.9}, "energy_without_thermal_terms_by_ωB97M-V_kJ_per_mol": -246.0, "centre": "Si2", "centre's_charge": 1.6, "centre's_neighbours": [{"atoms": "Si2–Si4", "group": "SiH₄, which leaves", "length_ang": 4.848, "bond_order": 0, "charge": 0.58}, {"atoms": "Si2–N1", "group": "NH₃", "length_ang": 1.99, "bond_order": 0.42, "charge": -0.76, "hydrogen_bonds_accepted": 0}, {"atoms": "Si2–N3", "group": "NH₃", "length_ang": 1.989, "bond_order": 0.42, "charge": -0.75, "hydrogen_bonds_accepted": 0}, {"atoms": "Si2–F5", "group": "F", "length_ang": 1.748, "bond_order": 0.46, "charge": -0.68, "hydrogen_bonds_accepted": 0}, {"atoms": "Si2–O6", "group": "OH", "length_ang": 1.757, "bond_order": 0.56, "charge": -0.91, "hydrogen_bonds_accepted": 1}, {"atoms": "Si2–O8", "group": "OH", "length_ang": 1.738, "bond_order": 0.6, "charge": -0.96, "hydrogen_bonds_accepted": 0}, {"atoms": "Si2–H11", "group": "H", "length_ang": 1.507, "bond_order": 0.78, "charge": -0.3}]}], "other_minima": [{"point": "intermediate 5", "what": "an adduct", "molecules": "Si₂H₁₁N₂O⁺ + F⁻ + 2 H₂O", "free_energy_at_25_C_kJ_per_mol": {"ωB97M-V": -49.0, "PBE0-D3(BJ)": -50.2, "r²SCAN-D4": -57.1, "LC-ωPBE-D3(BJ)": -53.8, "CCSD(T)": -44.4, "ωB97M-V in C-PCM": -42.8}, "energy_without_thermal_terms_by_ωB97M-V_kJ_per_mol": -122.5, "centre": "Si2", "centre's_charge": 1.14, "centre's_neighbours": [{"atoms": "Si2–Si4", "group": "SiH₃, which leaves", "length_ang": 2.361, "bond_order": 0.92, "charge": 0.31}, {"atoms": "Si2–N1", "group": "NH₃", "length_ang": 2.037, "bond_order": 0.41, "charge": -0.77, "hydrogen_bonds_accepted": 0, "angle_from_the_leaving_atom": 91}, {"atoms": "Si2–N3", "group": "NH₃", "length_ang": 1.992, "bond_order": 0.46, "charge": -0.77, "hydrogen_bonds_accepted": 0, "angle_from_the_leaving_atom": 94}, {"atoms": "Si2–O8", "group": "OH", "length_ang": 1.653, "bond_order": 0.77, "charge": -0.95, "hydrogen_bonds_accepted": 0, "angle_from_the_leaving_atom": 120}, {"atoms": "Si2–H11", "group": "H", "length_ang": 1.484, "bond_order": 0.86, "charge": -0.2, "angle_from_the_leaving_atom": 118}]}], "net_reaction": {"about": "That bond's reaction with the neutral reagent, between separate molecules in the continuum with no explicit water, each at 1 mol/L but for water, which is pure. Against eight measured equilibria, ωB97M-V's net reactions are 28 kJ/mol (109%) too favourable for the four in which HF replaces a borate's OH, and 6 (47%) off on average for the rest. Against the NBS tables (Wagman et al., J. Phys. Chem. Ref. Data 11, Suppl. 2, 1982), ωB97M-V in SMD hydrates a lone HF 14 kJ/mol (43%) too weakly, and a water 4 kJ/mol (16%) too strongly, which by itself makes the side with HF too high.", "smiles": "F + N[SiH](N)[SiH3] >> N[SiH](N)F + [SiH4]", "free_energy_at_25_C_kJ_per_mol": {"ωB97M-V": -168.8, "PBE0-D3(BJ)": -146.0, "r²SCAN-D4": -164.9, "LC-ωPBE-D3(BJ)": -153.9, "CCSD(T)": -163.2, "ωB97M-V in C-PCM": -169.6}, "energy_without_thermal_terms_by_ωB97M-V_kJ_per_mol": -163.7}, "other_saddles_or_held_points": {"about": "These are the structures' own B3LYP-D4 energies, with no thermal terms, above the reactants' complex. None is on the paths above.", "list": [{"between": ["intermediate 5", "intermediate 3"], "is_a_saddle": true, "energy_kJ_per_mol": -23.1, "changing_bonds_ang": ["Si–F 2.42"]}, {"between": ["intermediate 5", "an adduct"], "is_a_saddle": true, "energy_kJ_per_mol": 6.8, "changing_bonds_ang": ["N–H 1.35", "F–H 1.22", "O–H 1.17", "O–H 1.14"]}, {"between": ["intermediate 3", "intermediate 1"], "is_a_saddle": true, "energy_kJ_per_mol": 25.5, "changing_bonds_ang": ["N–H 1.07", "Si–O 2.57"]}, {"between": ["the reactants' complex", "an adduct"], "is_a_saddle": true, "energy_kJ_per_mol": 30.2, "changing_bonds_ang": ["Si–O 3.18"]}]}, "starts_in_the_search": 9812, "series": ["Si–SiH₃, with H or NH₂ on the centre, in which what changes is the number of NH₂ groups on the centre", "SiH(NH₂)₂–SiH₃ with each etchant"], "structures_ang": {"the separate cluster": ["N 1.444 -0.838 0.785", "Si 0.416 -0.198 -0.449", "N -0.822 -1.169 -1.168", "Si -0.657 1.674 0.477", "H 2.154 -1.530 0.542", "H 1.065 -1.039 1.710", "H 1.329 0.157 -1.566", "H -0.563 -1.934 -1.792", "H -1.645 -1.427 -0.624", "H -1.557 1.269 1.593", "H 0.324 2.650 1.025", "H -1.489 2.384 -0.533"], "the reactants' complex": ["N 0.549 1.219 -0.884", "Si -1.233 1.229 -0.410", "N -2.181 0.496 -1.613", "Si -1.379 0.067 1.622", "F 1.138 -1.320 -1.195", "O 2.247 -1.259 1.143", "O 2.314 1.469 1.378", "O -1.180 -2.458 -1.551", "H 0.751 1.804 -1.704", "H 1.181 1.523 -0.110", "H -1.565 2.666 -0.313", "H -2.097 -0.512 -1.772", "H -2.453 0.998 -2.456", "H -0.427 0.626 2.615", "H -1.091 -1.374 1.418", "H -2.764 0.219 2.137", "H 1.844 -1.348 0.231", "H 3.119 -1.676 1.082", "H 2.340 0.478 1.380", "H 1.821 1.706 2.178", "H 0.842 0.218 -1.110", "H -0.283 -2.054 -1.393", "H -1.492 -2.718 -0.672"], "saddle 1": ["N -1.822 0.153 -1.892", "Si -0.666 -0.853 -1.162", "N 1.082 -0.340 -1.567", "Si -0.920 -1.392 1.094", "F -0.239 1.174 0.143", "O -2.380 2.496 0.799", "O 1.956 1.368 1.490", "O 3.006 -0.929 0.453", "H -2.047 1.083 -1.553", "H -2.238 -0.068 -2.793", "H -0.718 -2.095 -1.987", "H 1.794 -0.693 -0.883", "H 1.144 0.684 -1.522", "H 0.327 -1.214 1.877", "H -2.005 -0.574 1.693", "H -1.324 -2.823 1.233", "H 2.685 -0.127 0.939", "H -3.001 1.830 1.128", "H -1.562 1.979 0.564", "H 1.375 -0.639 -2.505", "H 1.077 1.321 1.013", "H 2.738 -1.679 1.005", "H 1.738 1.337 2.433"], "intermediate 1": ["N -1.645 2.237 -0.185", "Si -1.549 0.232 0.282", "N -0.963 -0.046 -1.346", "Si 0.008 0.652 2.001", "F -1.523 -1.479 0.662", "O 2.845 -1.795 -0.254", "O 1.784 0.493 -1.295", "O 0.517 -3.300 0.130", "H -0.750 2.642 -0.481", "H -2.315 2.419 -0.941", "H -2.999 0.343 0.585", "H 0.806 0.301 -1.356", "H -1.264 0.580 -2.092", "H 0.573 2.031 1.984", "H 1.147 -0.304 1.922", "H -0.631 0.459 3.335", "H -1.966 2.791 0.616", "H 1.336 -2.767 0.013", "H 3.219 -1.554 0.607", "H -1.019 -1.009 -1.675", "H 2.504 -0.944 -0.629", "H 2.068 0.662 -2.206", "H -0.181 -2.644 0.322"], "saddle 2": ["N -1.358 0.588 0.217", "Si -0.767 0.478 -1.529", "N 0.058 -1.301 -1.029", "Si 1.336 1.418 -2.003", "F -1.552 1.972 -1.881", "O 1.190 -1.090 1.589", "O -1.337 -1.890 1.878", "O 0.784 1.296 1.658", "H -0.557 0.977 0.837", "H -2.153 1.227 0.307", "H -1.618 -0.278 -2.472", "H 0.654 -1.286 -0.173", "H 0.634 -1.653 -1.800", "H 1.451 2.756 -1.367", "H 1.462 1.605 -3.475", "H 2.473 0.574 -1.551", "H -1.613 -0.307 0.673", "H 1.980 -1.374 2.069", "H 1.053 0.104 1.689", "H -0.659 -2.017 -0.867", "H -1.662 -1.694 2.769", "H -0.363 -1.666 1.899", "H 0.565 1.563 2.562"], "intermediate 2": ["N 0.515 -1.370 -0.603", "Si -0.016 0.027 -1.711", "N 0.868 1.269 -0.422", "Si -2.141 0.965 -1.336", "F -0.717 -1.141 -2.775", "O 2.385 -0.897 1.566", "O -1.261 -1.454 1.580", "O 0.279 0.504 2.159", "H 0.635 -2.241 -1.131", "H 1.373 -1.215 -0.034", "H 0.974 0.455 -2.721", "H 1.890 1.180 -0.449", "H 0.584 1.135 0.588", "H -2.695 1.465 -2.623", "H -2.132 2.089 -0.363", "H -3.059 -0.090 -0.826", "H -0.233 -1.547 0.117", "H 3.140 -0.300 1.460", "H 1.623 -0.311 1.905", "H 0.668 2.242 -0.676", "H -0.729 -0.633 1.901", "H -2.160 -1.138 1.409", "H 0.210 1.004 2.984"], "saddle 3": ["N -2.334 -0.170 -0.157", "Si -0.570 0.413 -0.907", "N 1.102 1.202 -1.680", "Si 0.308 -1.750 -0.876", "F -1.334 0.730 -2.348", "O -1.612 -0.135 2.653", "O 2.591 1.533 0.789", "O 0.677 -0.032 1.489", "H -3.039 0.562 -0.300", "H -2.724 -1.031 -0.555", "H -0.657 1.597 -0.037", "H 1.810 1.317 -0.930", "H 0.912 2.140 -2.051", "H 0.008 -2.446 -2.167", "H -0.295 -2.584 0.196", "H 1.787 -1.753 -0.735", "H -2.245 -0.301 0.869", "H -0.668 -0.103 2.241", "H -1.634 -0.946 3.180", "H 1.532 0.670 -2.443", "H 1.852 0.897 1.122", "H 3.422 1.057 0.931", "H 1.110 -0.868 1.718"], "intermediate 3": ["N -2.282 -0.294 0.011", "Si -0.609 0.482 -0.762", "N 0.990 1.377 -1.561", "Si 0.484 -1.673 -0.784", "F -1.401 2.029 -0.762", "O 2.698 0.835 1.155", "O -0.782 -0.939 2.779", "O -0.009 0.846 0.876", "H -2.990 0.435 0.145", "H -2.697 -0.997 -0.607", "H -1.144 0.216 -2.161", "H 1.829 1.308 -0.975", "H 0.812 2.376 -1.705", "H 1.436 -1.785 -1.939", "H -0.503 -2.780 -1.015", "H 1.283 -2.127 0.403", "H -2.138 -0.738 0.926", "H 2.976 -0.087 1.260", "H 1.709 0.797 1.123", "H 1.226 0.985 -2.478", "H -0.418 -0.289 2.128", "H -0.171 -1.690 2.748", "H -0.301 1.714 1.196"], "saddle 4": ["N 0.672 -1.285 0.862", "Si -0.746 0.021 0.614", "N -2.259 1.271 0.419", "Si -1.652 -1.494 -2.104", "F -0.347 0.747 2.032", "O 3.341 -0.106 1.270", "O 2.542 2.091 -0.173", "O 0.125 0.859 -0.551", "H 1.614 -0.871 1.007", "H 0.485 -1.896 1.664", "H -1.740 -1.049 0.828", "H -1.971 2.254 0.365", "H -2.779 1.069 -0.443", "H -1.648 -1.758 -3.607", "H -3.164 -1.400 -1.921", "H -1.491 -2.941 -1.645", "H 0.738 -1.899 0.042", "H 3.155 0.734 0.782", "H 1.666 1.686 -0.382", "H -2.929 1.192 1.191", "H 2.990 2.180 -1.028", "H -0.073 0.432 -1.415", "H 3.468 0.162 2.192"], "intermediate 4": ["N -0.069 -0.351 -1.226", "Si 0.524 -1.718 0.013", "N 1.085 -3.206 1.156", "Si 1.146 3.125 -0.533", "F -0.420 -2.788 -0.796", "O -2.905 0.311 -0.632", "O -1.189 1.482 1.187", "O -0.073 -0.972 1.342", "H 0.350 0.573 -1.018", "H 0.195 -0.581 -2.190", "H 1.916 -1.563 -0.450", "H 0.309 -3.633 1.674", "H 1.533 -3.957 0.619", "H 2.297 3.710 0.280", "H 1.995 2.541 -1.661", "H 0.741 4.408 -1.252", "H -1.095 -0.203 -1.215", "H -3.323 0.962 -1.215", "H -0.489 -0.071 1.297", "H 1.770 -2.899 1.856", "H -0.497 2.030 0.687", "H -1.356 1.956 2.017", "H -2.447 0.843 0.059"], "saddle 5": ["N 0.650 -0.733 -2.375", "Si -0.111 0.696 -1.233", "N -0.880 2.234 -0.311", "Si 2.177 -2.469 0.532", "F 0.834 1.745 -2.079", "O 0.453 0.054 0.142", "O -0.597 0.195 2.617", "O -2.914 1.229 1.599", "H 0.239 -1.646 -2.156", "H 0.463 -0.559 -3.369", "H -1.435 0.396 -1.816", "H -1.278 2.915 -0.966", "H -1.646 1.949 0.328", "H 3.153 -2.890 -0.550", "H 3.099 -2.460 1.734", "H 1.457 -3.784 0.760", "H 1.666 -0.838 -2.280", "H -0.181 0.136 1.715", "H 1.117 -0.922 0.231", "H -0.193 2.741 0.258", "H -0.641 -0.720 2.934", "H -2.155 0.830 2.092", "H -3.278 1.901 2.194"], "the products' complex": ["N 0.439 -3.033 0.465", "Si 0.882 -1.100 0.301", "N 1.432 0.809 0.201", "Si -1.274 2.375 -2.302", "F 2.240 -1.375 1.368", "O -0.106 -0.753 1.712", "O -1.842 1.315 1.876", "O -0.472 -0.827 -0.754", "H -0.514 -3.183 0.807", "H 0.511 -3.511 -0.438", "H 1.766 -1.411 -0.879", "H 2.245 1.002 0.792", "H 1.689 1.071 -0.755", "H -0.004 1.872 -2.878", "H -2.348 1.371 -2.493", "H -1.655 3.639 -2.981", "H 1.069 -3.520 1.110", "H 0.396 -0.806 2.536", "H -1.191 0.568 1.802", "H 0.689 1.449 0.497", "H -1.089 2.640 -0.855", "H -1.590 1.928 1.170", "H -1.272 -0.521 -0.305"], "intermediate 5": ["N 1.006 -1.521 -2.351", "Si 0.623 -0.158 -0.886", "N 0.406 1.152 0.599", "Si -0.882 0.981 -2.305", "F -0.851 -1.211 2.384", "O 1.321 -0.057 3.226", "O -2.363 0.789 1.713", "O 0.102 -1.435 0.024", "H 1.427 -1.103 -3.188", "H 0.180 -2.046 -2.659", "H 2.062 0.199 -0.948", "H 0.948 0.877 1.435", "H 0.739 2.080 0.318", "H -2.009 0.077 -2.668", "H -0.210 1.382 -3.573", "H -1.452 2.204 -1.678", "H 1.675 -2.217 -2.005", "H 2.041 -0.701 3.159", "H -2.567 1.321 2.496", "H -0.571 1.261 0.920", "H -1.853 0.003 2.056", "H -0.271 -1.315 0.949", "H 0.497 -0.562 2.978"]}, "run_times": ["search by a learned potential (OrbMol-v2) plus a model of solvation, 3 runs (11 to 23 atoms): 109 to 1,267 s each on 16 vCPUs (AMD EPYC, Intel Xeon).", "convergence of saddles, with the descents to their ends, by B3LYP-D4 in C-PCM water, in PySCF, 10 runs (23 atoms): 258 to 605 s each on 8 vCPUs (AMD EPYC, Intel Xeon).", "relaxation of the lowest candidates by B3LYP-D4 in C-PCM water, in PySCF, 7 runs (23 atoms): 288 to 456 s each on 8 vCPUs (AMD EPYC).", "vibrations by B3LYP-D4 in C-PCM water, in PySCF, 12 runs (23 atoms): 337 to 510 s each on 16 vCPUs (AMD EPYC, Intel Xeon).", "def2-TZVPD single points in PySCF, in four functionals in SMD water, and in ωB97M-V also in C-PCM and a vacuum, 21 runs (2 to 23 atoms): 11 to 571 s each on 4 vCPUs (AMD EPYC, Intel Xeon).", "relaxation of the lowest candidates by B3LYP-D4 in C-PCM water, in PySCF, 5 runs (2 to 12 atoms): 12 to 117 s each on 4 vCPUs (AMD EPYC).", "vibrations by B3LYP-D4 in C-PCM water, in PySCF, 5 runs (2 to 12 atoms): 7 to 215 s each on 4 vCPUs (AMD EPYC).", "search by a learned potential (OrbMol-v2) plus a model of solvation, 3 runs (2 to 9 atoms): 11 to 38 s each on 4 vCPUs (AMD EPYC)."]}